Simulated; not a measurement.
{"material": "amorphous SiO₂/largely crystalline HfO₂ with an oxide layer of 50% La and 50% Zr", "family": "dipole layers between amorphous silica and largely crystalline hafnia", "design": {"dopant": "Zr", "codopant": "La", "share": 50}, "added_cations_1e14_per_cm2": {"La": 3.63, "Zr": 3.63}, "method": "Learned potentials made this structure. NEP89 quenched the two films, and PET-MAD relaxed them, and then, with every mass set to 25 u, melted the middle of the stack at 5000 K, held it at 3200 K for 4.5 ps, cooled it to 1400 K in 9 ps and then to 100 K, and relaxed it. r²SCAN at 500 eV (PAW, Γ point, dipole correction) then relaxed it for up to 12 steps, towards 0.12 eV/Å. Atoms tagged 0 stayed where the potentials put them, and those tagged 2 moved as one body. The undoped stacks' and crystalline oxides' values were calculated beforehand in the DFT code, with the same PAW files. A threshold shift is the vacuum step of a blank, which is the same stack with a layer of HfO₂, less this stack's.", "check_against_measurements": "This method missed its check: for six elements, differences between mean shifts were 0.32 V off, where 0.25 was allowed and predicting no change gives 0.44. That supports a large change's direction, and not its size. The other quantities are unchecked. No measured shift was compared for Zr.", "limits": "There is no silicon channel, gate metal or fixed charge, and the layer was put at the interface by hand. The potentials have no explicit long-range electrostatics. PET-MAD's energies favour large dipoles more than r²SCAN's do, so it probably exaggerates differences between layers. The slab's free faces can set its gap. The melt's height is fixed by an assumed volume for each oxide, which the added thickness mostly repeats.", "note": "This is one small glass. Its step scatters from glass to glass by 0.6 to 1.2 V, depending on the layer, so only the mean of many is a prediction. A state's shares are as the DFT code divides it among the atoms, and another division would give other shares.", "zero_of_the_shifts": "The blank only adds HfO₂ to HfO₂, which should shift nothing, yet its vacuum step lies 0.26 ± 0.05 V from that of the stack with no layer, for an unknown cause. So the zero of these shifts is unsure by about that much, and those from the blank were mostly more negative than the measured ones.", "threshold_shift_of_all_cells_V": {"mean": -0.437, "standard_error": 0.067, "cells": 128, "mean_from_the_stack_with_no_layer": -0.173}, "r2SCAN": {"vacuum_step_hafnia_less_silica_eV": -1.183, "slab_gap_eV": 4.021, "highest_filled_state_shares": {"Si": 0.0, "O": 0.94, "Hf": 0.06, "La": 0.0, "Zr": 0.0}, "lowest_empty_state_shares": {"Si": 0.0, "O": 0.42, "Hf": 0.57, "La": 0.01, "Zr": 0.01}, "threshold_shift_V": -1.122, "largest_force_left_eV_per_angstrom": 0.068, "dopants": {"La": {"effective_coordination_number": 4.62, "oxygen_bond_angstrom": 2.406, "share_of_its_oxygens_on_Si": 0.55, "share_of_its_oxygens_on_Hf": 0.45}, "Zr": {"effective_coordination_number": 5.07, "oxygen_bond_angstrom": 2.077, "share_of_its_oxygens_on_Si": 0.63, "share_of_its_oxygens_on_Hf": 0.32}}, "Si_O_Si_bridges": 35, "oxygens_on_one_Si": 27, "O_O_bonds": 0}, "structure_from_the_learned_potentials": {"cell_angstrom": [10.5, 10.5, 30.0], "elements": "Si O Si Si Si O O Si O O Si O O O O O Si O Si O O O O Si O Si Si O O O O Si O O O Si Si Si O O O Si Si Si Si O Si O O O O O O Si O O Si O O O O O O O O O Si O O Si O O Hf Hf O O O O Hf O Hf O O O O O O O Hf O O O O Hf Hf O O O Hf Hf O O Hf Hf O O O Hf O O O O O O O Hf Hf O Hf O O O O O O O O Hf O Hf O Hf Hf O O Hf O Hf O Hf O Hf Hf O La O Zr O Zr O La O O O O O Zr La O Zr La O O O O O", "tags": "0001010000011000011101010110001101000011101101101010110000110100111010112122212111221112112122221221222122112211222122111122111212112112212211111111111111111111111111", "positions_angstrom": [[4.517, 4.554, 6.475], [3.075, 4.313, 7.169], [4.161, 9.939, 6.492], [8.362, 6.965, 12.213], [8.043, 7.101, 6.558], [4.153, 0.425, 10.542], [4.951, 3.144, 5.819], [3.866, 0.668, 8.973], [1.1, 3.578, 8.835], [8.564, 9.489, 8.924], [5.426, 1.963, 6.836], [6.629, 9.889, 10.667], [0.408, 4.722, 16.846], [9.339, 2.092, 8.563], [1.422, 2.11, 6.728], [8.844, 5.83, 5.961], [1.598, 0.598, 7.309], [7.272, 2.687, 16.277], [5.48, 0.133, 11.529], [8.582, 8.163, 11.152], [9.036, 8.365, 6.62], [5.461, 4.026, 11.516], [6.899, 2.22, 7.401], [0.523, 1.563, 19.686], [2.257, 0.732, 8.787], [5.854, 5.566, 11.361], [8.242, 9.638, 10.523], [7.51, 6.721, 8.056], [4.508, 1.939, 8.19], [8.569, 0.456, 6.667], [7.635, 7.474, 13.534], [10.157, 5.992, 14.23], [5.689, 4.797, 7.582], [2.764, 7.224, 13.565], [2.621, 10.382, 6.273], [6.006, 6.187, 8.354], [9.541, 4.578, 6.677], [8.461, 1.982, 7.182], [4.952, 6.431, 12.359], [5.626, 6.139, 9.885], [9.062, 0.369, 11.188], [9.264, 9.726, 7.456], [1.177, 3.28, 13.752], [4.096, 6.362, 13.733], [1.624, 3.633, 7.282], [1.973, 8.054, 18.633], [4.582, 0.591, 18.164], [5.227, 0.574, 6.021], [9.812, 3.304, 10.755], [0.638, 4.596, 6.418], [0.853, 4.852, 14.18], [5.017, 7.252, 7.634], [5.123, 6.926, 14.887], [4.552, 10.466, 14.258], [9.304, 4.631, 8.31], [4.519, 5.859, 5.484], [5.155, 7.275, 6.007], [0.322, 10.137, 7.501], [0.08, 7.387, 14.929], [5.091, 9.767, 12.852], [6.736, 7.377, 5.623], [8.391, 3.999, 18.177], [4.384, 8.617, 5.586], [4.37, 9.854, 8.132], [9.758, 6.247, 12.667], [3.422, 0.801, 17.121], [6.745, 1.879, 14.932], [8.979, 3.137, 6.16], [7.367, 2.899, 20.912], [10.008, 3.449, 9.196], [2.262, 3.083, 12.558], [10.048, 1.83, 16.674], [3.721, 2.99, 22.996], [0.956, 6.367, 18.075], [8.964, 1.579, 22.51], [3.723, 1.618, 24.47], [1.974, 4.108, 22.693], [2.47, 5.004, 18.4], [0.222, 2.994, 22.991], [6.688, 0.348, 20.474], [5.458, 9.176, 20.136], [2.397, 6.581, 16.366], [5.47, 1.58, 22.51], [3.719, 6.878, 24.441], [4.145, 0.484, 19.762], [0.391, 0.376, 20.871], [0.918, 9.932, 15.942], [1.976, 9.365, 22.682], [5.487, 5.827, 20.522], [7.161, 8.183, 20.896], [7.222, 4.439, 24.514], [0.122, 5.431, 19.812], [3.718, 4.436, 24.516], [0.225, 8.248, 22.962], [5.47, 5.586, 24.079], [8.97, 4.105, 22.699], [0.242, 8.164, 20.846], [3.727, 9.674, 24.5], [8.974, 0.324, 24.087], [7.146, 6.727, 15.315], [5.469, 4.106, 22.704], [0.224, 4.438, 24.508], [7.224, 8.245, 22.966], [5.478, 2.154, 20.351], [0.221, 6.878, 24.434], [5.467, 6.833, 22.488], [3.673, 2.898, 20.883], [8.973, 3.996, 20.073], [5.479, 9.363, 22.685], [1.974, 6.838, 22.483], [8.845, 5.3, 15.042], [3.634, 8.696, 20.864], [7.219, 1.62, 24.471], [0.226, 9.676, 24.5], [0.224, 1.619, 24.461], [8.984, 7.351, 20.114], [3.726, 8.246, 22.963], [7.219, 6.878, 24.442], [9.268, 3.596, 16.483], [3.633, 9.4, 15.069], [5.781, 0.575, 15.195], [5.315, 7.287, 19.233], [8.966, 6.834, 22.484], [7.228, 9.675, 24.505], [5.637, 1.825, 18.286], [5.619, 4.111, 19.432], [10.385, 2.454, 13.293], [1.973, 5.586, 24.072], [9.612, 7.252, 18.164], [7.219, 2.992, 22.997], [0.995, 0.188, 18.623], [8.685, 0.35, 20.68], [8.971, 5.586, 24.074], [1.231, 9.821, 12.91], [3.613, 5.482, 20.77], [5.477, 0.324, 24.089], [1.977, 1.582, 22.508], [2.172, 4.17, 20.187], [8.974, 9.363, 22.682], [1.977, 0.324, 24.086], [6.34, 5.663, 16.855], [1.75, 9.305, 20.158], [5.986, 3.837, 17.465], [7.814, 5.64, 20.316], [4.355, 7.683, 17.057], [3.742, 1.264, 13.731], [4.366, 3.026, 12.969], [9.358, 1.744, 19.406], [2.522, 4.573, 16.153], [8.834, 9.367, 19.383], [9.289, 9.362, 17.065], [1.775, 2.77, 15.236], [7.469, 5.688, 11.644], [5.955, 3.106, 14.188], [1.573, 2.527, 18.847], [5.322, 9.631, 18.084], [1.702, 8.696, 14.39], [8.038, 2.703, 12.197], [0.319, 3.042, 20.852], [1.467, 1.142, 16.776], [0.807, 1.044, 11.614], [5.908, 1.609, 11.973], [3.709, 4.805, 14.144], [4.196, 3.756, 16.719], [8.042, 1.516, 14.093], [7.471, 8.296, 16.316]]}, "structure_after_r2SCAN": {"cell_angstrom": [10.5, 10.5, 30.0], "elements": "Si O Si Si Si O O Si O O Si O O O O O Si O Si O O O O Si O Si Si O O O O Si O O O Si Si Si O O O Si Si Si Si O Si O O O O O O Si O O Si O O O O O O O O O Si O O Si O O Hf Hf O O O O Hf O Hf O O O O O O O Hf O O O O Hf Hf O O O Hf Hf O O Hf Hf O O O Hf O O O O O O O Hf Hf O Hf O O O O O O O O Hf O Hf O Hf Hf O O Hf O Hf O Hf O Hf Hf O La O Zr O Zr O La O O O O O Zr La O Zr La O O O O O", "tags": "0001010000011000011101010110001101000011101101101010110000110100111010112122212111221112112122221221222122112211222122111122111212112112212211111111111111111111111111", "positions_angstrom": [[4.517, 4.554, 6.475], [3.075, 4.313, 7.169], [4.161, 9.939, 6.492], [8.55, 7.119, 12.182], [8.043, 7.101, 6.558], [4.212, 0.45, 10.536], [4.951, 3.144, 5.819], [3.866, 0.668, 8.973], [1.1, 3.578, 8.835], [8.564, 9.489, 8.924], [5.426, 1.963, 6.836], [6.723, 10.026, 10.743], [0.664, 5.092, 16.874], [9.339, 2.092, 8.563], [1.422, 2.11, 6.728], [8.844, 5.83, 5.961], [1.598, 0.598, 7.309], [7.557, 3.0, 16.261], [5.538, 0.282, 11.553], [8.762, 8.321, 11.147], [9.036, 8.365, 6.62], [5.693, 4.224, 11.632], [6.899, 2.22, 7.401], [0.841, 2.012, 19.684], [2.257, 0.732, 8.787], [6.036, 5.76, 11.381], [8.329, 9.761, 10.521], [7.51, 6.721, 8.056], [4.508, 1.939, 8.19], [8.569, 0.456, 6.667], [7.828, 7.624, 13.504], [10.366, 6.237, 14.19], [5.689, 4.797, 7.582], [3.062, 7.545, 13.568], [2.621, 10.382, 6.273], [6.006, 6.187, 8.354], [9.541, 4.578, 6.677], [8.461, 1.982, 7.182], [5.225, 6.694, 12.387], [5.65, 6.181, 9.889], [9.172, 0.49, 11.145], [9.264, 9.726, 7.456], [1.388, 3.556, 13.794], [4.372, 6.656, 13.764], [1.624, 3.633, 7.282], [2.287, 8.469, 18.637], [4.851, 1.01, 18.159], [5.227, 0.574, 6.021], [9.832, 3.353, 10.76], [0.638, 4.596, 6.418], [1.09, 5.14, 14.175], [5.017, 7.252, 7.634], [5.385, 7.204, 14.94], [4.758, 10.731, 14.376], [9.304, 4.631, 8.31], [4.519, 5.859, 5.484], [5.155, 7.275, 6.007], [0.322, 10.137, 7.501], [0.285, 7.644, 14.842], [5.215, 10.011, 12.954], [6.736, 7.377, 5.623], [8.655, 4.378, 18.169], [4.384, 8.617, 5.586], [4.37, 9.854, 8.132], [9.945, 6.402, 12.624], [3.704, 1.256, 17.107], [6.98, 2.134, 14.972], [8.979, 3.137, 6.16], [7.684, 3.314, 20.906], [10.008, 3.449, 9.196], [2.455, 3.316, 12.596], [10.326, 2.154, 16.672], [4.012, 3.471, 22.997], [1.208, 6.813, 18.043], [9.256, 2.06, 22.512], [4.014, 2.099, 24.471], [2.265, 4.589, 22.695], [2.754, 5.473, 18.38], [0.514, 3.475, 22.992], [6.963, 0.788, 20.474], [5.746, 9.607, 20.133], [2.592, 6.985, 16.311], [5.761, 2.061, 22.511], [4.01, 7.359, 24.442], [4.407, 0.923, 19.754], [0.688, 0.837, 20.871], [1.145, 10.203, 16.013], [2.267, 9.846, 22.683], [5.784, 6.25, 20.545], [7.443, 8.63, 20.902], [7.513, 4.92, 24.515], [0.425, 5.867, 19.783], [4.009, 4.917, 24.517], [0.516, 8.729, 22.963], [5.761, 6.067, 24.081], [9.261, 4.586, 22.7], [0.529, 8.627, 20.842], [4.019, 10.155, 24.501], [9.266, 0.805, 24.089], [7.419, 7.074, 15.359], [5.761, 4.587, 22.705], [0.515, 4.919, 24.51], [7.516, 8.726, 22.967], [5.751, 2.59, 20.352], [0.512, 7.359, 24.435], [5.758, 7.314, 22.489], [3.966, 3.358, 20.888], [9.267, 4.452, 20.058], [5.77, 9.844, 22.686], [2.265, 7.319, 22.485], [9.085, 5.569, 15.055], [3.924, 9.144, 20.869], [7.51, 2.101, 24.472], [0.517, 10.157, 24.501], [0.515, 2.1, 24.462], [9.262, 7.84, 20.121], [4.017, 8.727, 22.965], [7.51, 7.359, 24.444], [9.557, 3.938, 16.499], [3.867, 9.668, 15.223], [6.012, 0.84, 15.288], [5.611, 7.71, 19.258], [9.257, 7.316, 22.486], [7.519, 10.156, 24.506], [5.932, 2.225, 18.286], [5.926, 4.529, 19.442], [10.576, 2.736, 13.404], [2.264, 6.067, 24.074], [9.902, 7.753, 18.175], [7.51, 3.473, 22.998], [1.309, 0.631, 18.628], [8.957, 0.886, 20.688], [9.262, 6.067, 24.076], [1.441, 10.065, 13.042], [3.913, 5.929, 20.754], [5.768, 0.805, 24.09], [2.269, 2.063, 22.51], [2.452, 4.637, 20.175], [9.265, 9.844, 22.684], [2.268, 0.805, 24.087], [6.678, 6.045, 16.922], [2.048, 9.744, 20.151], [6.299, 4.216, 17.479], [8.129, 6.095, 20.305], [4.585, 8.031, 17.114], [3.936, 1.54, 13.906], [4.518, 3.258, 13.044], [9.682, 2.209, 19.377], [2.775, 4.944, 16.185], [9.091, 9.863, 19.419], [9.45, 9.892, 17.095], [2.043, 3.124, 15.277], [7.66, 5.879, 11.553], [6.187, 3.323, 14.184], [1.893, 2.982, 18.876], [5.573, 10.043, 18.084], [1.934, 8.903, 14.489], [8.022, 2.904, 12.182], [0.602, 3.505, 20.862], [1.742, 1.44, 16.729], [0.831, 1.221, 11.74], [5.899, 1.801, 11.921], [3.944, 5.106, 14.16], [4.494, 4.221, 16.757], [8.2, 1.683, 14.06], [7.749, 8.692, 16.277]]}, "run_times": ["melt and quench of 2 cells with the learned potential PET-MAD, 64 runs (166 atoms): 2,901 to 5,282 s each on 4 vCPUs (AMD EPYC, Intel Xeon).", "r²SCAN relaxation, 128 runs (166 atoms): 140 to 1,942 s each on 16 vCPUs (AMD EPYC, Intel Xeon).", "HSE06 single point, 4 runs (166 atoms): 425 to 568 s each on 16 vCPUs (AMD EPYC)."]}